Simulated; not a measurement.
{"formula": "MnAlTeO6", "space_group": "C2/c", "property": "band gap", "method": {"name": "HSE06, without phonons or spin–orbit coupling, but for the values that name the coupling", "program": "dft", "known_error": "In our tests on 44 magnetic insulators of 3d metals, HSE06 missed the measured gap, mostly an edge of absorption, by 0.7 eV on average, and was usually too wide."}, "notes": ["The least direct gap is taken within one spin.", "HSE06's band edges were sought on its k-mesh, at points where the ground state's bands lie at or near their edges, and where its own levels pointed to a narrower gap. So a place that symmetry doesn't fix is usually taken from those bands, and is only rough.", "That is with the moments along c, and is only an estimate, since a magnet's band edges may be other states in the two methods.", "Coordinates of k are in the reciprocal axes of the conventional cell.", "The remaining notes are on the crystal's structure and ground state.", "r²SCAN+U can choose the wrong magnetic order, or give one to a crystal that really has none.", "With a U, an order of the d orbitals can distort a crystal far more than it really does."], "structure": {"cell": {"a": 4.894, "b": 8.628, "c": 8.784, "beta": 91}, "sites": [["Mn", "4a", 0, 0, 0], ["Al", "4e", 0, 0.3187, 0.25], ["Te", "4e", 0, 0.6523, 0.25], ["O", "8f", 0.1567, 0.4852, 0.3679], ["O", "8f", 0.1704, 0.1581, 0.3714], ["O", "8f", 0.1854, 0.1921, 0.8629]], "relaxed_in": "r²SCAN+U (U = 1.7 eV on Mn)", "starting_structure": "a calculated one from the Alexandria database"}, "values": {"band_gap_eV": 2.33, "gap_type": "indirect", "valence_top_at": "zone-boundary point k = (0, 1, 0)", "conduction_bottom_at": "near k = (0.36, 0, 0.28)", "least_direct_gap_eV": 2.41, "least_direct_gap_at": "near k = (0.36, 0, 0.28)", "band_gap_with_spin_orbit_eV": 2.33, "sizes_of_the_largest_moments_within_atomic_spheres_μB": {"Mn": 3.44}}, "ground_state": {"method": "r²SCAN+U", "program": "dft", "energy_above_hull_meV_per_atom": 81, "band_gap_eV": 0.89, "band_gap_with_spin_orbit_eV": 0.89, "magnetic_order": "ferromagnetic"}, "notes_on_the_results": {"notes": ["Both edges belong to the majority spin.", "Spin–orbit coupling doesn't change the gap in r²SCAN+U on this structure, and so is taken not to change HSE06's.", "The remaining notes are on the crystal's structure and ground state.", "The crystal's relaxation began in space group P-31c with 18 atoms in the primitive cell, and didn't keep that symmetry."]}, "run_times": {"this_property": ["HSE06 single point with band energies (18 atoms, 48 k-points, bands at 5 k-points, spin-polarised): 51 s on 16 vCPUs (AMD EPYC)."]}}